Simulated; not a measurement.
{"formula": "Ca2AgF6", "space_group": "P4_2/mnm", "property": "band gap", "method": {"name": "HSE06, without phonons or spin–orbit coupling", "program": "dft", "known_error": "We have no test on such magnets, and in our tests on 44 magnetic insulators of 3d metals HSE06 missed the measured gap by 0.7 eV on average."}, "notes": ["Whether the gap is direct is judged in the zone of the magnetic cell, which is twice as large as the crystal's primitive cell and folds its bands.", "The remaining notes are on the crystal's structure and ground state.", "r²SCAN can choose the wrong magnetic order, or give one to a crystal that really has none."], "values": {"band_gap_eV": 2.68, "gap_type": "direct", "least_direct_gap_eV": 2.68, "sizes_of_the_largest_moments_within_atomic_spheres_μB": {"Ag": 0.65}}, "structure": {"cell": {"a": 5.044, "c": 10.899}, "sites": [["Ag", "2a", 0, 0, 0], ["Ca", "4e", 0, 0, 0.3328], ["F", "4f", 0.2944, 0.2944, 0], ["F", "8j", 0.3087, 0.3087, 0.3303]], "relaxed_in": "r²SCAN", "starting_structure": "a calculated one from the Alexandria database"}, "ground_state": {"method": "r²SCAN", "program": "dft", "energy_above_hull_meV_per_atom": 102, "band_gap_eV": 0.87, "magnetic_order": "antiferromagnetic"}, "run_times": {"this_property": ["HSE06 single point with band energies (36 atoms, 12 k-points, bands at 6 k-points, spin-polarised): 1.8 min on 16 vCPUs (AMD EPYC)."]}}